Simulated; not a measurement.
{"formula": "Y3Ag4Ge2Si2", "space_group": "Immm", "property": "electric field gradients and quadrupole couplings", "method": {"name": "r²SCAN", "program": "dft", "known_error": "In our tests on 74 crystals, 83 quadrupole couplings of various elements lay typically 10% from the measured ones, and within 25% four times in five, though small ones can be far off."}, "notes": ["The gradients are for atoms at rest. Vzz is the tensor's principal value of largest size. A coupling is the size of eQVzz/h, for the isotope's tabulated quadrupole moment Q (Stone, IAEA, INDC(NDS)-0833, 2021). A site's number counts its element's sites in the structure's order."], "caution": "Some of these results are doubtful; see the notes after them.", "values": {"sites": {"Y1": {"Vzz_1e21_V_per_m2": 3.45, "asymmetry": 0.24}, "Y2": {"Vzz_1e21_V_per_m2": 3.49, "asymmetry": 0.12}, "Ag": {"Vzz_1e21_V_per_m2": -3.05, "asymmetry": 0.21}, "Ge": {"Vzz_1e21_V_per_m2": 8.7, "asymmetry": 0.63, "Vzz_axis": "along b (towards a neighbouring Ge)", "isotope": "73Ge", "quadrupole_coupling_size_MHz": 41.2, "highest_NQR_line_MHz": 6.65}, "Si": {"Vzz_1e21_V_per_m2": 3.04, "asymmetry": 0.85}}}, "structure": {"cell": {"a": 4.274, "b": 7.036, "c": 14.333}, "sites": [["Y", "2a", 0, 0, 0], ["Y", "4j", 0.5, 0, 0.3738], ["Ag", "8l", 0, 0.3029, 0.3263], ["Ge", "4h", 0, 0.1845, 0.5], ["Si", "4i", 0, 0, 0.2162]], "relaxed_in": "r²SCAN", "starting_structure": "a calculated one from the Open Quantum Materials Database"}, "ground_state": {"method": "r²SCAN", "program": "dft", "energy_above_hull_meV_per_atom": 23, "magnetic_order": "none"}, "notes_on_the_results": {"notes": ["By Löwdin's projections, Ge's p orbital along the axis of Vzz holds 0.93 electrons, and the two across it 1.18 each on average. These counts move charge from anions to cations, so they compare only between sites with like neighbours, and to about 0.03 electron. In our tests such counts followed large changes of a gradient, but not always those of about 10%.", "At Y1, Y2, Ag and Si, a coarser mesh of k-points may change the gradient by up to a quarter, or by 0.04 × 10²¹ V/m² where it is small.", "Where the asymmetry is near 1, Vzz's sign and axis say little."]}, "run_times": {"this_property": ["r²SCAN single point with electric field gradients (11 atoms, 960 k-points): 15 s on 16 vCPUs (AMD EPYC).", "r²SCAN single point with electric field gradients (11 atoms, 432 k-points): 27 s on 4 vCPUs (AMD EPYC).", "r²SCAN single point (11 atoms, 432 k-points): 39 s on 4 vCPUs (AMD EPYC).", "Together these used 8.4 vCPU-minutes."]}}